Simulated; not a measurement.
{"formula": "WFe4Ni15", "space_group": "P4/mmm", "property": "magnetic ground state among collinear orders", "method": {"name": "r²SCAN", "program": "dft", "known_error": "On metals of V to Ni other than oxides and halides in our tests, it told rightly whether a magnet has a net moment or is an antiferromagnet in 82 of 96, made strong magnets' net moments 14% too large on average, and gave moments to 13 of 22 that have no magnetic order. Its competing phases and elements may have used any of our builds. Put on one zero, their energies agreed within 0.13 meV per atom in nine of ten, but about one magnetic run in fifty ended in another state."}, "notes": ["The moments are spins alone, and a site's is that within a sphere whose radius is about 0.4 of its atom's shortest bond.", "A label such as Fe1 counts that element's sites, in the structure's order.", "The values with spin–orbit coupling rest on a further run, with no atom moved and the spins started along c. All the others leave it out.", "r²SCAN puts the magnetic metals Cr, Fe and Co too low in energy beside many of their compounds, so one that has been made can seem unstable, most of all where that element is among its competing phases.", "Plain r²SCAN's moments in the antiferromagnetic metals that we tested were about right where the measured ones are large, but 1 to 2 μB too high where those are about 2 μB or less. Plain r²SCAN also gives moments, small or large, to many metals that have no magnetic order."], "caution": "Some of these results are doubtful; see the notes after them.", "values": {"magnetic_order": "antiferromagnetic", "kind_of_order_is_decided_in_this_method": false, "net_moment_μB_per_formula_unit": 0.0, "site_moments_μB": {"Fe1": [3.24, -3.24], "Fe2": [3.22, -3.22], "Ni2": [0.8, -0.8], "Ni3": [0.77, -0.77], "Ni4": [0.76, -0.76], "Ni5": [0.42, -0.42], "Ni6": [0.8, -0.8]}, "with_spin_orbit": {"sizes_of_spin_moments_μB": {"Fe": 3.23, "Ni": {"from": 0.0, "to": 0.8}}}, "without_it_on_the_same_k_points": {"sizes_of_spin_moments_μB": {"Fe": 3.23, "Ni": {"from": 0.0, "to": 0.8}}}, "list_of_orders": [{"order": "the ground state's order (spins opposed in none of the Fe1–Fe2 pairs at 3.46 Å, none of the Fe2–Fe2 pairs at 3.49 Å, none of the Fe1–Fe1 pairs at 3.53 Å and all at 7.26 Å)", "energy_meV_per_magnetic_atom": -1.6}, {"order": "parallel spins", "energy_meV_per_magnetic_atom": 0}, {"order": "spins opposed in half of the Fe1–Fe2 pairs at 3.46 Å, none of the Fe2–Fe2 pairs at 3.49 Å, none of the Fe1–Fe1 pairs at 3.53 Å and all at 7.26 Å", "energy_meV_per_magnetic_atom": 24}, {"order": "spins opposed in all of the Fe1–Fe2 pairs at 3.46 Å, none of the Fe2–Fe2 pairs at 3.49 Å, none of the Fe1–Fe1 pairs at 3.53 Å and all at 7.26 Å", "energy_meV_per_magnetic_atom": 51}]}, "structure": {"cell": {"a": 3.531, "c": 17.674}, "sites": [["W", "1a", 0, 0, 0], ["Fe", "2g", 0, 0, 0.2054], ["Fe", "2g", 0, 0, 0.4013], ["Ni", "1c", 0.5, 0.5, 0], ["Ni", "2e", 0, 0.5, 0.5], ["Ni", "2h", 0.5, 0.5, 0.2022], ["Ni", "2h", 0.5, 0.5, 0.4009], ["Ni", "4i", 0, 0.5, 0.1023], ["Ni", "4i", 0, 0.5, 0.3021]], "relaxed_in": "r²SCAN", "starting_structure": "a calculated one from the Alexandria database"}, "ground_state": {"method": "r²SCAN", "program": "dft", "energy_above_hull_meV_per_atom": 26}, "notes_on_the_results": {"notes": ["By their coarse meshes of k-points, the list's energies can be several meV off.", "The magnetic order is undecided, since the lowest states are too close to rank with confidence. One of them has a net moment of 21.4 μB per formula unit, and the values are for another. Spins are parallel out to 7.06 Å, and opposed in all of the Ni3–Ni3 pairs at 7.15 Å and in all of the Fe1–Fe1 pairs at 7.26 Å. That leaves out the Ni atoms with smaller moments.", "This is the lowest state found from 29 collinear starts. The list's distances and energies, per magnetic atom, are from rougher runs with fewer k-points, on the structure relaxed from parallel spins. With the full k-points, and relaxed only where that promised a gain, this state lies 1.5 meV per magnetic atom below parallel spins. Relaxing this order promised next to no gain, so its structure is the one to which the parallel start relaxed. The list leaves out further states, from +28 up. The atoms that count as magnetic here are all of the Fe and 2/3 of the Ni."]}}